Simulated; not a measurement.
{"formula": "GaPO4", "space_group": "P3_121", "property": "Seebeck coefficient against doping and temperature", "of": {"carriers": "holes"}, "method": {"name": "Boltzmann equation at a constant relaxation time, on r²SCAN's bands with spin–orbit coupling", "program": "The DFT code and BoltzTraP2 26.3.1", "known_error": "In our only tests with gaps over 1 eV in r²SCAN, on three oxides and TiCoSb, whose gaps reach 2.2 eV, it fell short of all 14 measured coefficients, typically by a third. Our checks add no k-points between the lines that a note describes, so a value can occasionally be off by several times what they show, above all where many bands cross near an edge, as in a supercell."}, "notes": ["Each mass is that of one parabolic band with as many holes and the same conductivity or Seebeck coefficient.", "The values without an axis are for grains of all orientations side by side.", "While one sign of carrier conducts, the coefficient depends on how the relaxation time changes with energy, and not on its length. The second set of values has scattering in proportion to the density of states, which in doped crystals missed measurements by more, nearly always falling short, and sometimes had the wrong sign.", "Doping only moves the Fermi level in the static crystal's bands, which is crude at 10²¹ per cm³. Phonon drag and polarons are left out, and whether the crystal can be so doped or so heated isn't calculated.", "The remaining notes are on the crystal's structure and ground state.", "The gap in r²SCAN is typically 20 to 30% too narrow, by our tests."], "caution": "Some of these results are doubtful; see the notes after them.", "structure": {"cell": {"a": 4.904, "c": 11.082}, "sites": [["Ga", "3a", 0.4561, 0, "1/3"], ["P", "3b", 0.4559, 0, "5/6"], ["O", "6c", 0.0886, 0.6808, 0.2746], ["O", "6c", 0.1343, 0.7259, 0.7951]], "relaxed_in": "r²SCAN", "starting_structure": "a measured one from the Crystallography Open Database"}, "values": {"net_doping_per_cm3": [1e+18, 1e+19, 1e+20, 1e+21], "seebeck_coefficient_microvolt_per_K": {"300 K": [839, 641, 442, 242], "600 K": [872, 674, 475, 275], "900 K": [898, 700, 501, 302]}, "seebeck_coefficient_with_scattering_by_density_of_states_microvolt_per_K": {"300 K": [859, 661, 462, 264], "600 K": [889, 691, 492, 292], "900 K": [916, 718, 519, 320]}, "seebeck_coefficient_by_axis_microvolt_per_K": {"a": {"300 K": [872, 673, 475, 273], "600 K": [883, 684, 486, 284], "900 K": [899, 701, 502, 302]}, "c": {"300 K": [803, 604, 406, 204], "600 K": [854, 656, 458, 259], "900 K": [896, 698, 500, 302]}}, "conductivity_over_relaxation_time_1e18_per_ohm_m_s": {"300 K": [0.002, 0.02, 0.2, 2.0], "600 K": [0.0015, 0.015, 0.15, 1.4], "900 K": [0.0012, 0.012, 0.12, 1.1]}, "conductivity_over_relaxation_time_by_axis_1e18_per_ohm_m_s": {"a": {"300 K": [0.0016, 0.016, 0.16, 1.6], "600 K": [0.0014, 0.014, 0.14, 1.4], "900 K": [0.0011, 0.011, 0.11, 1.1]}, "c": {"300 K": [0.0029, 0.029, 0.29, 2.6], "600 K": [0.0016, 0.016, 0.16, 1.5], "900 K": [0.0012, 0.012, 0.12, 1.2]}}, "fermi_level_below_the_valence_band_top_eV": {"300 K": [-0.21, -0.15, -0.09, -0.03], "600 K": [-0.45, -0.33, -0.21, -0.09], "900 K": [-0.71, -0.53, -0.35, -0.17]}, "conductivity_mass_in_electron_masses": {"300 K": [14, 14, 14, 14], "600 K": [19, 19, 19, 20], "900 K": [24, 24, 24, 25]}, "seebeck_mass_in_electron_masses": {"300 K": [15, 15, 14, 14], "600 K": [9.4, 9.4, 9.4, 9.0], "900 K": [7.7, 7.7, 7.6, 7.4]}, "highest_power_factor_over_relaxation_time_1e10_W_per_m_K2_s": {"300 K": 12, "600 K": 11, "900 K": 10}, "doping_at_that_power_factor_per_cm3": {"300 K": 1e+21, "600 K": 1e+21, "900 K": 1e+21}, "seebeck_coefficient_at_that_power_factor_microvolt_per_K": {"300 K": 242, "600 K": 275, "900 K": 302}, "gap_of_these_bands_eV": 5.41}, "ground_state": {"method": "r²SCAN", "program": "dft", "energy_above_hull_meV_per_atom": 0, "magnetic_order": "none"}, "notes_on_the_results": {"notes": ["The holes are so heavy that they may hop rather than move in bands, which the calculation assumes.", "The bands have a gap of 5.41 eV, against a gap of 5.41 eV without spin–orbit coupling.", "Within 0.3 eV of their top, the valence bands have maxima at K (one valley), at M (3 valleys, 0.01 eV lower), at K (2 valleys, 0.14 eV lower), at A (one valley, 0.17 eV lower) and further off at other points. Valleys with a barrier of under 15 meV between them count as one. Where two bands cross, the interpolation can make the crossing look like a valley.", "The sums count the calculated bands' states within 1.2 eV of the band edges, with BoltzTraP2's limit on the Fermi function's argument (fd._FD_XMAX) set to 60. For the second set, our script finds the mean squared velocity at each energy in bins of 0.005 meV, on up to eight randomly shifted k-meshes.", "BoltzTraP2 interpolated the bands from 205 k-points that symmetry leaves distinct, and misses further points near the edges by about 1 meV. The crystal's lattice planes lie up to 11.1 Å apart, so each k-point near a band edge was put on a line of 12 across the zone, at right angles to those planes. As a check, the sums were repeated with lines of half as many, and with a Fourier series that is smoother from one line to the next, each time with other random shifts. That changes the given tables of Seebeck coefficients and conductivities by 4% or less, with a coefficient's size taken as at least 86 μV/K and at most 500.", "The highest power factor is sought among the dopings of 10¹⁷ to 10²¹ per cm³ that give the coefficient the carriers' own sign, and leave the Fermi level within 0.5 eV of the gap. At 300, 600 and 900 K it is still rising at one of those limits."]}, "run_times": {"this_property": ["r²SCAN+SOC single point with band energies, 4 runs (18 atoms, 50 k-points): from 20 s (bands at 12 k-points) to 3.0 min (bands at 146 k-points) on 16 vCPUs, summing to 4.2 min.", "BoltzTraP2, band interpolation and Boltzmann transport, 3 runs (18 atoms, 24 bands): from 27 s (136 irreducible k-points) to 36 s (205 irreducible k-points) on 4 vCPUs (AMD EPYC), summing to 92 s.", "BoltzTraP2, band interpolation and search for valleys (18 atoms, 24 bands, 65 irreducible k-points): 3 s on 4 vCPUs (Intel Xeon).", "Together these used 74 vCPU-minutes."]}}